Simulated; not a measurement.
{"material": "amorphous SiO₂/largely crystalline HfO₂ with an oxide layer of 75% Ta and 25% Gd", "family": "dipole layers between amorphous silica and largely crystalline hafnia", "design": {"dopant": "Gd", "codopant": "Ta", "share": 75}, "added_cations_1e14_per_cm2": {"Gd": 1.81, "Ta": 5.44}, "method": "Learned potentials made this structure. NEP89 quenched the two films, and PET-MAD relaxed them, and then, with every mass set to 25 u, melted the middle of the stack at 5000 K, held it at 3200 K for 4.5 ps, cooled it to 1400 K in 9 ps and then to 100 K, and relaxed it. r²SCAN in VASP at 420 eV (PAW, Γ point, dipole correction) then relaxed it for up to 12 steps, towards 0.12 eV/Å. Atoms tagged 0 stayed where the potentials put them, and those tagged 2 moved as one body. A threshold shift is the vacuum step of a blank, which is the same stack with a layer of HfO₂, less this stack's. The learned potential is poor for open 4f shells, so it melted Y in place of Gd, and only the DFT relaxation tells the two apart. There Gd is trivalent, with its 4f electrons held in the core, so their levels are left out of the gap. Our DFT code has no PAW file of Eu, Gd or Yb with 4f in the core, so VASP calculated these cells. The undoped ones are our DFT code's.", "check_against_measurements": "This method missed its check: for six elements, differences between mean shifts were 0.32 V off, where 0.25 was allowed and predicting no change gives 0.44. That supports a large change's direction, and not its size. The other quantities are unchecked. Measured with Gd alone, in other stacks: about −0.35 V from a cap of unknown dose, though +0.11 V without the gate's silicon overlayer (Caraveo-Frescas et al., Applied Physics Letters, 2012).", "limits": "There is no silicon channel, gate metal or fixed charge, and the layer was put at the interface by hand. The potentials have no explicit long-range electrostatics. PET-MAD's energies favour large dipoles more than r²SCAN's do, so it probably exaggerates differences between layers. The slab's free faces can set its gap. The melt's height is fixed by an assumed volume for each oxide, which the added thickness mostly repeats.", "note": "This is one small glass. Its step scatters from glass to glass by 0.6 to 1.2 V, depending on the layer, so only the mean of many is a prediction. A state's shares are of its weight inside VASP's PAW spheres, and another division would give other shares.", "zero_of_the_shifts": "The blank only adds HfO₂ to HfO₂, which should shift nothing, yet its vacuum step lies 0.26 ± 0.05 V from that of the stack with no layer, for an unknown cause. So the zero of these shifts is unsure by about that much, and those from the blank were mostly more negative than the measured ones. This layer's mean shift is negative from the blank and positive from the stack with no layer, so the calculation doesn't show which way it moves a threshold.", "threshold_shift_of_all_cells_V": {"mean": -0.2, "standard_error": 0.069, "cells": 125, "mean_from_the_stack_with_no_layer": 0.067}, "r2SCAN": {"vacuum_step_hafnia_less_silica_eV": -1.22, "slab_gap_eV": 3.84, "highest_filled_state_shares": {"O": 0.93, "Si": 0.0, "Hf": 0.06, "Gd": 0.01, "Ta": 0.0}, "lowest_empty_state_shares": {"O": 0.15, "Si": 0.0, "Hf": 0.1, "Gd": 0.02, "Ta": 0.73}, "threshold_shift_V": 0.446, "largest_force_left_eV_per_angstrom": 0.167, "dopants": {"Gd": {"effective_coordination_number": 5.26, "oxygen_bond_angstrom": 2.301, "share_of_its_oxygens_on_Si": 0.18, "share_of_its_oxygens_on_Hf": 0.55}, "Ta": {"effective_coordination_number": 4.89, "oxygen_bond_angstrom": 1.936, "share_of_its_oxygens_on_Si": 0.12, "share_of_its_oxygens_on_Hf": 0.54}}, "Si_O_Si_bridges": 46, "oxygens_on_one_Si": 4, "O_O_bonds": 0}, "structure_from_the_learned_potentials": {"cell_angstrom": [10.5, 10.5, 30.0], "elements": "O O O O O O Si O O O O Si O Si O O O O O O Si Si O O O Si O O Si Si O O Si O O O Si Si O O O Si O Si O Si O O O O O Si Si Si O O Si Si O Si O Si O Si O O O Si O O O Si O O O Hf O O O Hf Hf Hf O O O Hf Hf O O O O O O O O O O O Hf O O Hf O Hf O Hf O O Hf Hf O O Hf O O Hf Hf Hf O O O O O Hf Hf Hf O O O O O O Hf O O O Hf Hf O O Hf Hf O O Gd Ta O Ta O O O O O O Ta Gd O O O O Ta O O O Ta O O Ta O O", "tags": "10001101011011010100010001101011110100110100101110011000110110110010001012112222121121221212222111111221211221212112211222212111121221121112221211111111111111111111111111", "positions_angstrom": [[10.474, 4.951, 12.799], [0.661, 9.747, 8.342], [6.392, 0.08, 6.078], [7.056, 6.276, 7.967], [9.424, 1.644, 12.012], [6.624, 4.507, 9.944], [3.548, 4.322, 8.589], [1.273, 0.43, 12.697], [1.014, 5.761, 5.72], [1.874, 9.22, 10.76], [6.452, 7.282, 13.511], [2.032, 4.522, 6.019], [4.292, 7.017, 12.015], [6.984, 9.324, 10.105], [0.21, 8.219, 6.225], [8.652, 2.205, 9.637], [8.786, 9.761, 7.067], [3.695, 5.409, 9.8], [6.623, 9.384, 8.492], [3.448, 2.837, 9.237], [7.683, 5.137, 8.898], [5.345, 8.121, 12.615], [4.848, 4.446, 7.62], [6.923, 8.059, 6.142], [3.56, 4.6, 5.367], [10.36, 5.981, 9.653], [4.987, 4.453, 11.911], [0.083, 6.417, 8.131], [1.568, 10.27, 9.575], [8.781, 2.547, 8.092], [8.279, 8.36, 10.14], [2.488, 5.187, 12.122], [1.083, 9.404, 12.162], [1.5, 8.252, 13.186], [0.452, 0.403, 5.964], [1.292, 2.892, 12.02], [10.4, 6.648, 6.521], [6.131, 1.59, 6.645], [0.734, 4.729, 10.18], [8.808, 7.269, 12.547], [1.228, 3.154, 5.57], [1.083, 4.484, 11.765], [7.602, 1.926, 7.204], [0.953, 1.858, 6.531], [0.131, 7.235, 10.621], [5.069, 4.354, 6.013], [8.794, 5.706, 9.917], [5.927, 8.753, 11.205], [6.99, 2.621, 11.698], [2.431, 1.623, 7.14], [10.278, 2.245, 7.585], [0.529, 1.516, 11.73], [8.11, 1.653, 11.047], [3.51, 1.493, 8.332], [5.62, 2.829, 5.693], [5.017, 1.381, 7.798], [7.801, 6.368, 13.388], [6.529, 4.162, 11.545], [8.871, 6.285, 6.035], [3.887, 5.555, 11.431], [0.775, 1.05, 10.191], [7.275, 6.494, 6.376], [7.437, 5.008, 12.587], [9.37, 8.02, 11.268], [2.263, 4.556, 7.631], [8.531, 4.134, 7.96], [7.394, 0.261, 10.716], [10.399, 9.663, 6.897], [6.222, 5.468, 5.621], [3.064, 0.186, 9.142], [9.995, 9.392, 11.824], [7.186, 9.444, 6.957], [8.102, 8.262, 16.484], [4.002, 10.213, 24.621], [2.524, 9.742, 19.397], [9.352, 7.858, 20.437], [9.238, 2.566, 22.619], [7.498, 7.772, 24.575], [7.504, 10.215, 24.624], [5.749, 3.814, 24.203], [5.681, 2.726, 20.473], [7.501, 1.155, 23.098], [9.369, 9.354, 18.806], [10.288, 5.241, 16.863], [4.0, 2.52, 24.571], [0.545, 0.145, 19.402], [4.004, 6.4, 23.098], [9.251, 0.036, 22.81], [4.663, 10.021, 16.922], [3.998, 4.963, 24.629], [0.463, 9.134, 20.739], [2.244, 2.56, 22.618], [0.504, 4.96, 24.633], [9.246, 7.814, 22.618], [5.753, 0.037, 22.806], [6.033, 1.486, 18.774], [5.791, 6.602, 19.096], [0.315, 3.965, 20.756], [2.023, 3.068, 20.459], [7.436, 3.906, 20.782], [8.165, 0.424, 17.097], [5.754, 9.065, 24.196], [5.747, 2.563, 22.615], [4.062, 5.417, 19.23], [7.499, 4.964, 24.633], [9.224, 2.869, 20.565], [3.575, 1.91, 17.552], [0.494, 2.518, 24.574], [9.248, 3.814, 24.208], [5.951, 7.912, 20.562], [5.753, 5.284, 22.814], [4.059, 1.366, 20.679], [7.501, 6.403, 23.103], [2.21, 4.411, 18.928], [5.671, 4.049, 18.846], [2.255, 9.062, 24.196], [0.505, 6.397, 23.101], [7.514, 0.072, 19.33], [5.004, 1.536, 15.114], [2.26, 7.809, 22.611], [7.494, 2.521, 24.576], [4.008, 7.77, 24.569], [9.252, 5.287, 22.821], [2.098, 7.881, 20.429], [4.001, 1.151, 23.096], [1.915, 5.511, 17.228], [1.889, 3.64, 16.112], [3.98, 6.956, 20.891], [9.219, 1.376, 19.121], [0.509, 7.768, 24.568], [7.564, 6.587, 20.964], [2.253, 5.282, 22.811], [9.252, 9.066, 24.201], [1.483, 1.924, 18.794], [8.919, 6.666, 18.789], [0.502, 10.209, 24.627], [7.392, 5.275, 19.236], [4.183, 0.311, 18.787], [3.971, 4.001, 20.73], [2.249, 0.034, 22.807], [0.5, 1.15, 23.101], [2.25, 3.813, 24.204], [5.602, 9.521, 19.433], [5.754, 7.812, 22.611], [0.067, 4.432, 14.819], [1.244, 8.086, 15.067], [2.487, 6.9, 18.682], [8.795, 6.48, 16.789], [0.142, 7.835, 16.808], [8.634, 5.988, 14.782], [0.498, 1.409, 21.012], [2.755, 8.82, 15.628], [4.762, 9.27, 13.65], [3.925, 5.138, 17.145], [8.704, 2.332, 17.265], [5.173, 3.211, 16.73], [7.307, 5.498, 17.156], [0.528, 6.688, 20.928], [8.74, 3.718, 18.621], [10.287, 9.492, 14.961], [4.173, 10.412, 15.193], [1.55, 6.211, 15.233], [2.451, 0.875, 15.388], [7.324, 2.955, 16.307], [1.738, 1.875, 16.788], [7.684, 9.084, 20.696], [7.421, 1.319, 20.954], [9.533, 9.518, 16.672], [10.2, 2.45, 16.148], [0.558, 0.212, 17.28]]}, "structure_after_r2SCAN": {"cell_angstrom": [10.5, 10.5, 30.0], "elements": "O O O O O O Si O O O O Si O Si O O O O O O Si Si O O O Si O O Si Si O O Si O O O Si Si O O O Si O Si O Si O O O O O Si Si Si O O Si Si O Si O Si O Si O O O Si O O O Si O O O Hf O O O Hf Hf Hf O O O Hf Hf O O O O O O O O O O O Hf O O Hf O Hf O Hf O O Hf Hf O O Hf O O Hf Hf Hf O O O O O Hf Hf Hf O O O O O O Hf O O O Hf Hf O O Hf Hf O O Gd Ta O Ta O O O O O O Ta Gd O O O O Ta O O O Ta O O Ta O O", "tags": "10001101011011010100010001101011110100110100101110011000110110110010001012112222121121221212222111111221211221212112211222212111121221121112221211111111111111111111111111", "positions_angstrom": [[10.36, 4.921, 12.692], [0.661, 9.747, 8.342], [6.392, 0.08, 6.078], [7.056, 6.276, 7.967], [9.391, 1.594, 12.02], [6.583, 4.454, 9.865], [3.548, 4.322, 8.589], [1.21, 0.325, 12.699], [1.014, 5.761, 5.72], [1.858, 9.182, 10.746], [6.398, 7.242, 13.398], [2.032, 4.522, 6.019], [4.265, 6.897, 11.937], [6.942, 9.271, 10.1], [0.21, 8.219, 6.225], [8.652, 2.171, 9.631], [8.786, 9.761, 7.067], [3.647, 5.411, 9.779], [6.623, 9.384, 8.492], [3.448, 2.837, 9.237], [7.683, 5.137, 8.898], [5.253, 8.034, 12.527], [4.848, 4.446, 7.62], [6.923, 8.059, 6.142], [3.56, 4.6, 5.367], [10.366, 5.926, 9.638], [4.901, 4.3, 11.823], [0.083, 6.417, 8.131], [1.573, 10.254, 9.574], [8.781, 2.547, 8.092], [8.172, 8.226, 10.166], [2.439, 5.097, 12.117], [1.016, 9.308, 12.128], [1.369, 8.106, 13.116], [0.452, 0.403, 5.964], [1.206, 2.838, 12.124], [10.4, 6.648, 6.521], [6.131, 1.59, 6.645], [0.737, 4.658, 10.146], [8.803, 7.203, 12.564], [1.228, 3.154, 5.57], [1.026, 4.424, 11.747], [7.602, 1.926, 7.204], [0.953, 1.858, 6.531], [0.107, 7.186, 10.609], [5.069, 4.354, 6.013], [8.8, 5.651, 9.93], [5.816, 8.76, 11.161], [6.941, 2.541, 11.642], [2.431, 1.623, 7.14], [10.278, 2.245, 7.585], [0.501, 1.445, 11.753], [8.097, 1.594, 11.024], [3.51, 1.493, 8.332], [5.62, 2.829, 5.693], [5.017, 1.381, 7.798], [7.709, 6.285, 13.279], [6.448, 4.064, 11.442], [8.871, 6.285, 6.035], [3.824, 5.451, 11.402], [0.792, 1.038, 10.209], [7.275, 6.494, 6.376], [7.339, 4.978, 12.418], [9.321, 7.938, 11.251], [2.263, 4.556, 7.631], [8.531, 4.134, 7.96], [7.435, 0.177, 10.713], [10.399, 9.663, 6.897], [6.222, 5.468, 5.621], [3.064, 0.186, 9.142], [9.936, 9.342, 11.738], [7.186, 9.444, 6.957], [7.735, 7.847, 16.376], [3.608, 9.774, 24.424], [2.143, 9.318, 19.234], [8.97, 7.443, 20.264], [8.844, 2.127, 22.423], [7.104, 7.334, 24.379], [7.11, 9.776, 24.427], [5.355, 3.375, 24.007], [5.306, 2.315, 20.303], [7.107, 0.716, 22.902], [8.99, 8.941, 18.645], [9.964, 4.835, 16.708], [3.605, 2.081, 24.374], [0.162, -0.284, 19.239], [3.61, 5.961, 22.901], [8.857, -0.403, 22.613], [4.402, 9.666, 16.822], [3.604, 4.524, 24.432], [0.073, 8.707, 20.559], [1.85, 2.121, 22.422], [0.11, 4.521, 24.437], [8.852, 7.375, 22.421], [5.359, -0.402, 22.61], [5.654, 1.075, 18.635], [5.417, 6.182, 18.93], [-0.065, 3.518, 20.573], [1.657, 2.657, 20.293], [7.048, 3.476, 20.602], [7.78, 0.012, 16.92], [5.36, 8.626, 23.999], [5.353, 2.124, 22.419], [3.685, 5.012, 19.091], [7.105, 4.526, 24.436], [8.844, 2.434, 20.385], [3.212, 1.51, 17.431], [0.1, 2.079, 24.377], [8.854, 3.376, 24.011], [5.571, 7.49, 20.383], [5.359, 4.845, 22.617], [3.671, 0.954, 20.524], [7.107, 5.964, 22.907], [1.858, 3.98, 18.767], [5.287, 3.651, 18.699], [1.861, 8.623, 24.0], [0.111, 5.958, 22.904], [7.118, -0.343, 19.166], [4.638, 1.208, 14.973], [1.866, 7.37, 22.415], [7.1, 2.082, 24.38], [3.614, 7.332, 24.372], [8.858, 4.848, 22.624], [1.709, 7.47, 20.264], [3.607, 0.712, 22.899], [1.559, 5.121, 17.092], [1.548, 3.25, 15.982], [3.596, 6.529, 20.714], [8.833, 0.952, 18.95], [0.115, 7.329, 24.371], [7.17, 6.16, 20.786], [1.858, 4.843, 22.614], [8.858, 8.627, 24.004], [1.132, 1.486, 18.67], [8.553, 6.234, 18.655], [0.108, 9.77, 24.43], [7.006, 4.851, 19.069], [3.799, -0.087, 18.662], [3.6, 3.579, 20.573], [1.855, -0.405, 22.611], [0.106, 0.711, 22.904], [1.856, 3.374, 24.007], [5.196, 9.128, 19.332], [5.36, 7.373, 22.415], [-0.232, 4.044, 14.639], [0.952, 7.725, 14.952], [2.087, 6.476, 18.55], [8.462, 6.078, 16.666], [-0.196, 7.464, 16.672], [8.418, 5.731, 14.659], [0.093, 0.972, 20.839], [2.451, 8.431, 15.598], [4.523, 9.065, 13.563], [3.554, 4.798, 17.011], [8.325, 1.917, 17.097], [4.782, 2.884, 16.539], [6.959, 5.081, 16.986], [0.14, 6.276, 20.754], [8.36, 3.304, 18.465], [9.942, 9.088, 14.804], [3.847, 10.072, 15.116], [1.253, 5.841, 15.102], [2.096, 0.484, 15.277], [6.966, 2.566, 16.121], [1.362, 1.479, 16.669], [7.299, 8.648, 20.496], [7.046, 0.886, 20.78], [9.16, 9.119, 16.51], [9.844, 2.047, 16.004], [0.182, -0.183, 17.142]]}, "run_times": ["melt and quench of 2 cells with the learned potential PET-MAD, 64 runs (170 atoms): 2,797 to 6,468 s each on 4 vCPUs (AMD EPYC, Intel Xeon).", "r²SCAN relaxation in VASP, 127 runs (170 atoms): 1,144 to 11,300 s each on 16 vCPUs (AMD EPYC, Intel Xeon).", "HSE06 single point in VASP, 4 runs (170 atoms): 1,618 to 2,633 s each on 16 vCPUs (AMD EPYC)."]}